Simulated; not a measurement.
{"formula": "Cu2AlF6", "space_group": "Pnnm", "property": "band gap", "method": {"name": "HSE06, without phonons or spin–orbit coupling", "program": "dft", "known_error": "In our tests on 44 magnetic insulators of 3d metals, HSE06 missed the measured gap, mostly an edge of absorption, by 0.7 eV on average, and was usually too wide."}, "notes": ["The least direct gap is taken within one spin.", "Coordinates of k are in the reciprocal axes of the conventional cell.", "The remaining notes are on the crystal's structure and ground state.", "r²SCAN can choose the wrong magnetic order, or give one to a crystal that really has none."], "structure": {"cell": {"a": 4.883, "b": 5.352, "c": 8.405}, "sites": [["Cu", "4e", 0, 0, 0.194], ["Al", "2c", 0, 0.5, 0], ["F", "4g", 0.1679, 0.1941, 0], ["F", "8h", 0.2244, 0.6215, 0.152]], "relaxed_in": "r²SCAN", "starting_structure": "a calculated one from the Alexandria database"}, "values": {"band_gap_eV": 0.52, "gap_type": "indirect, but nearly direct", "valence_top_at": "zone-boundary point k = (0, 0.5, 0.5)", "conduction_bottom_at": "zone-boundary point k = (0.5, 0.5, 0.5)", "least_direct_gap_eV": 0.54, "least_direct_gap_at": "zone-boundary point k = (0, 0.5, 0.5)", "sizes_of_the_largest_moments_within_atomic_spheres_μB": {"Cu": 0.44}}, "ground_state": {"method": "r²SCAN", "program": "dft", "energy_above_hull_meV_per_atom": 90, "band_gap_eV": 0.1, "magnetic_order": "ferromagnetic"}, "notes_on_the_results": {"notes": ["Both edges belong to the minority spin."]}, "run_times": {"this_property": ["HSE06 single point with band energies, 4 runs (18 atoms, 54 k-points, spin-polarised): from 64 s (bands at 5 k-points) to 2.0 min (bands at 6 k-points) on 16 vCPUs, summing to 5.7 min.", "PBEsol+U single point, 2 runs (18 atoms, 18 k-points, spin-polarised): 8 to 10 s each on 4 vCPUs (AMD EPYC).", "PBEsol+U search for the lowest filling of the orbitals (18 atoms, 18 k-points, spin-polarised, light settings): 65 s on 4 vCPUs (AMD EPYC).", "HSE06 single point with band energies (18 atoms, 54 k-points, bands at 8 k-points, spin-polarised): 5.3 min on 16 vCPUs (AMD EPYC).", "Together these used 3.0 vCPU-hours."]}}